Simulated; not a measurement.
{"subject": "Diffusion of Al in place of Hf, with one Hf vacancy, at charge -5, along the (-101) twin boundary of HfO2 (monoclinic)", "series": ["Vacancies, alone or with a guest, diffusing along the (-101) twin boundary of HfO2 (monoclinic), in which the moving element or its charge changes", "Diffusion of Al in place of Hf, with one Hf vacancy, at charge -5, along grain boundaries of HfO2 (monoclinic), in which the boundary changes"], "method": "Plane-wave PAW r²SCAN, at a cutoff of 540 eV, with no spin–orbit coupling, zero-point energy, tunnelling or entropy. The periodic cell has 192 sites and one defect, 8.5 Å from its images. Its size is fixed, as are the atoms at its second boundary, 15.9 Å away. The perfect crystal's cell has 240 sites, and meshes that are about as dense. A learned potential proposed the defect's forms and the hops between them, some of several atoms at once, within about 4.5 Å of the boundary. An optimiser of ours then relaxed on r²SCAN's forces the forms that might be lowest, and the forms and saddles of the lowest routes, aiming at 0.03 eV/Å, on 3 k-points and with a Gaussian smearing of 0.01 eV. Those runs had no spin. For some lesser hop it found only a path that stays under the route's top, and no saddle. Hops in which atoms pass from site to site in a ring round the cell were left out. Each relaxed hop was traced from end to end, in steps that move no atom by more than about 0.7 Å, so a short one may have no points but its ends and its top. No frequencies were calculated. Each energy is a single point on 3 k-points, with a search for lower electronic states, extrapolated from a smearing of 0.01 eV. In the hybrids that search is the program's lighter one. The other methods are such single points on r²SCAN's deciding structures, on 3 k-points, scaled to their own volume of HfO2: HSE06 (510 eV, lengths × 1), DD-PBE0 (510 eV, lengths × 1.001) and PBEsol (510 eV, lengths × 0.9974). Lengths, charges and moments are r²SCAN's. DD-PBE0 is a dielectric-dependent hybrid, whose share of exact exchange, 0.22, is one over r²SCAN's electronic permittivity of the host. The cell's charge is fixed, on a uniform background, with no correction for its images. Levels are means over the k-points, counted from the perfect crystal's valence edge. One with little share near the defect is the host's. The cell's charge bends the bands, and so shifts them by tenths of an eV or more. A route is a chain of hops that carries Al on without end, at least partly along the named direction, and its migration barrier is its highest point over that defect's lowest form. A guest and its vacancy or extra atom travel together, within about half the cell's width, so routes on which they part are left out. The perfect crystal's search was also given the hops of a route that a separate search of ours had found. Of the host's atoms only Hf was sent from site to site, so forms and routes with antisites weren't sought, though any that turned up count. They could raise or lower the barrier. Each migration barrier counts from the lowest state in its own cell, so where the boundary binds the mover it can have a higher one than the crystal and still carry more.", "known_errors": "In random cases with a gap, a second search, twice as hard and on another potential, changed the easiest direction's value by 0.14 eV on average (10% of the mean value), and by over 0.1 eV in 2 of 12, and the other direction's by 0.05 eV on average (3% of the mean value), and by over 0.1 eV in 1 of 10. In tests, mostly of metals' grain boundaries, a new search in a cell of about twice the area changed the easiest direction's value by 0.15 eV on average (8% of the mean value), and by over 0.1 eV in 7 of 12, and the other direction's by 0.13 eV on average (6% of the mean value), and by over 0.1 eV in 3 of 11. One ordered boundary or interface at 0 K isn't a real one, which is more disordered and has many routes.", "lab_check": "This sort missed its lab check, of migration barriers in oxides. The mean error of r²SCAN was 2.69 eV for 6 measured activation energies, none in HfO₂ (75% of their size, with all of ours too low). Differences between movers in one oxide were off by 2.33 eV, or 166% of their measured size. A measured one can include the cost of forming the defect, which a migration barrier doesn't.", "clean_boundary": {"method": "r²SCAN", "crystal": "monoclinic", "disorientation_deg": 180.0, "energy_J_m2": 0.742, "excess_volume_A": 0.06, "roomiest_hole_radius_A": 2.21, "roomiest_hole_radius_in_the_bulk_A": 2.03, "repeat_in_coincidence_cells": 1, "found_by": "A search of 1,630 trials on interatomic potentials, ranked by the learned PET-MAD, varied the grains' slide, the boundary's number of atoms and its repeat, at the crystal's composition. r²SCAN relaxed the lowest candidates, and this is the lowest of those that ended soundly, or the simplest that ties with it."}, "gap_of_the_perfect_crystal_eV": {"r²SCAN": 4.59, "HSE06": 5.68, "DD-PBE0": 6.15, "PBEsol": 4.0}, "in_the_perfect_crystal": [{"defect": "Al in place of Hf, with one Hf vacancy", "searched": {"PET-MAD": {"starts": 73, "forms": 76, "paths": 126}, "r²SCAN": {"forms": 33, "paths": 18, "further_tops_looked_at": 3}}, "forms": [{"form": "A", "Al": {"neighbours_A": {"O": [1.81, 1.86, 1.86, 1.88, 1.94]}, "next_atom_beyond_those_A": 2.97, "Voronoi_volume_A3": 8.4, "from_the_nearest_Hf_site_A": 1.86, "Bader_charge_e": 2.59}, "emptiest_Hf_site_before_it_was_emptied": {"neighbours_A": {"O": [2.04, 2.05, 2.14, 2.14, 2.16, 2.24, 2.25]}, "next_atom_beyond_those_A": 3.31, "Voronoi_volume_A3": 9.2}, "nearest_atom_to_that_site_now_A": 2.14, "Al_to_that_A": 2.73, "levels": {"r²SCAN": {"highest_filled": {"eV": 0.14, "share_near_the_defect": 0.41}, "lowest_empty": {"eV": 4.65, "share_near_the_defect": 0.02}}, "HSE06": {"highest_filled": {"eV": 0.14, "share_near_the_defect": 0.39}, "lowest_empty": {"eV": 5.75, "share_near_the_defect": 0.02}}}, "over_the_lowest_form_eV": {"r²SCAN": 0.0}}, {"form": "B", "Al": {"neighbours_A": {"O": [1.68, 1.69, 1.8, 1.89]}, "next_atom_beyond_those_A": 2.89, "Voronoi_volume_A3": 9.5, "from_the_nearest_Hf_site_A": 1.84, "Bader_charge_e": 2.58}, "emptiest_Hf_site_before_it_was_emptied": {"neighbours_A": {"O": [2.04, 2.05, 2.14, 2.14, 2.16, 2.24, 2.25]}, "next_atom_beyond_those_A": 3.31, "Voronoi_volume_A3": 9.2}, "nearest_atom_to_that_site_now_A": 1.88, "Al_to_that_A": 1.88, "levels": {"r²SCAN": {"highest_filled": {"eV": 0.29, "share_near_the_defect": 0.62}, "lowest_empty": {"eV": 4.64, "share_near_the_defect": 0.01}}}, "over_the_lowest_form_eV": {"r²SCAN": 0.08}}, {"form": "C", "Al": {"neighbours_A": {"O": [1.77, 1.84, 1.94, 2.0, 2.1, 2.24]}, "next_atom_beyond_those_A": 2.99, "Voronoi_volume_A3": 7.9, "from_the_nearest_Hf_site_A": 0.34, "Bader_charge_e": 2.59}, "emptiest_Hf_site_before_it_was_emptied": {"neighbours_A": {"O": [2.04, 2.05, 2.14, 2.14, 2.16, 2.24, 2.25]}, "next_atom_beyond_those_A": 3.31, "Voronoi_volume_A3": 9.2}, "nearest_atom_to_that_site_now_A": 2.14, "Al_to_that_A": 3.99, "levels": {"r²SCAN": {"highest_filled": {"eV": 0.86, "share_near_the_defect": 0.89}, "lowest_empty": {"eV": 4.63, "share_near_the_defect": 0.01}}}, "over_the_lowest_form_eV": {"r²SCAN": 0.23}}, {"form": "D", "Al": {"neighbours_A": {"O": [1.76, 1.87, 1.89, 1.91, 2.25]}, "next_atom_beyond_those_A": 2.72, "Voronoi_volume_A3": 8.5, "from_the_nearest_Hf_site_A": 0.53, "Bader_charge_e": 2.59}, "emptiest_Hf_site_before_it_was_emptied": {"neighbours_A": {"O": [2.04, 2.05, 2.14, 2.14, 2.16, 2.24, 2.25]}, "next_atom_beyond_those_A": 3.31, "Voronoi_volume_A3": 9.2}, "nearest_atom_to_that_site_now_A": 2.11, "Al_to_that_A": 2.99, "levels": {"r²SCAN": {"highest_filled": {"eV": 0.42, "share_near_the_defect": 0.77}, "lowest_empty": {"eV": 4.64, "share_near_the_defect": 0.01}}}, "over_the_lowest_form_eV": {"r²SCAN": 0.57}}, {"form": "E", "Al": {"neighbours_A": {"O": [1.76, 1.91, 1.93, 1.94, 1.97]}, "next_atom_beyond_those_A": 3.01, "Voronoi_volume_A3": 8.8, "from_the_nearest_Hf_site_A": 1.28, "Bader_charge_e": 2.59}, "emptiest_Hf_site_before_it_was_emptied": {"neighbours_A": {"O": [2.04, 2.05, 2.14, 2.14, 2.16, 2.24, 2.25]}, "next_atom_beyond_those_A": 3.31, "Voronoi_volume_A3": 9.2}, "nearest_atom_to_that_site_now_A": 2.16, "Al_to_that_A": 2.51, "levels": {"r²SCAN": {"highest_filled": {"eV": 0.49, "share_near_the_defect": 0.74}, "lowest_empty": {"eV": 4.63, "share_near_the_defect": 0.01}}}, "over_the_lowest_form_eV": {"r²SCAN": 0.57}}, {"form": "F", "Al": {"neighbours_A": {"O": [1.79, 1.89, 1.89, 2.04, 2.13]}, "next_atom_beyond_those_A": 2.54, "Voronoi_volume_A3": 8.6, "from_the_nearest_Hf_site_A": 0.29, "Bader_charge_e": 2.59}, "emptiest_Hf_site_before_it_was_emptied": {"neighbours_A": {"O": [2.04, 2.05, 2.14, 2.14, 2.16, 2.24, 2.25]}, "next_atom_beyond_those_A": 3.31, "Voronoi_volume_A3": 9.2}, "nearest_atom_to_that_site_now_A": 2.12, "Al_to_that_A": 3.38, "levels": {"r²SCAN": {"highest_filled": {"eV": 0.55, "share_near_the_defect": 0.87}, "lowest_empty": {"eV": 4.64, "share_near_the_defect": 0.01}}}, "over_the_lowest_form_eV": {"r²SCAN": 0.88}}], "main_hops": [{"hop": 1, "between_forms": ["E", "D"], "atoms_that_move_A": [["Al", 2.12]], "Al_at_the_top": {"neighbours_A": {"O": [1.67, 1.73, 1.74]}, "next_atom_beyond_those_A": 2.75, "Voronoi_volume_A3": 10.8, "Bader_charge_e": 2.55}, "levels": {"r²SCAN": {"highest_filled": {"eV": 0.27, "share_near_the_defect": 0.37}, "lowest_empty": {"eV": 4.64, "share_near_the_defect": 0.01}}}, "top_over_its_two_ends_eV": {"r²SCAN": [0.8, 0.8]}, "top_over_the_lowest_form_eV": {"r²SCAN": 1.37}}, {"hop": 2, "between_forms": ["F", "C"], "atoms_that_move_A": [["Hf", 2.62]], "Hf_at_the_top": {"neighbours_A": {"O": [1.88, 1.93, 2.02]}, "next_atom_beyond_those_A": 2.37, "Voronoi_volume_A3": 11.6, "Bader_charge_e": 2.67}, "levels": {"r²SCAN": {"highest_filled": {"eV": 0.69, "share_near_the_defect": 0.83}, "lowest_empty": {"eV": 4.64, "share_near_the_defect": 0.02}}, "HSE06": {"highest_filled": {"eV": 0.71, "share_near_the_defect": 0.83}, "lowest_empty": {"eV": 5.74, "share_near_the_defect": 0.02}}}, "top_over_its_two_ends_eV": {"r²SCAN": [1.25, 1.9]}, "top_over_the_lowest_form_eV": {"r²SCAN": 2.13}}], "lowest_route_in_any_direction": {"hops_in_a_repeat": 12, "repeat_A": 5.29, "highest_hop": 2, "migration_barrier_eV": {"r²SCAN": 2.13, "HSE06": 2.24, "DD-PBE0": 2.21, "PBEsol": 2.1}}}], "at_the_boundary": [{"defect": "Al in place of Hf, with one Hf vacancy", "searched": {"PET-MAD": {"starts": 115, "forms": 237, "paths": 123}, "r²SCAN": {"forms": 35, "paths": 10, "further_tops_looked_at": 26}}, "forms": [{"form": "A", "Al": {"height_A": 1.96, "neighbours_A": {"O": [1.71, 1.72, 1.89, 1.91]}, "next_atom_beyond_those_A": 2.93, "Voronoi_volume_A3": 9.8, "from_the_nearest_Hf_site_A": 0.79, "Bader_charge_e": 2.58}, "emptiest_Hf_site_before_it_was_emptied": {"height_A": 2.25, "neighbours_A": {"O": [2.08, 2.09, 2.15, 2.15, 2.19, 2.2, 2.22]}, "next_atom_beyond_those_A": 3.29, "Voronoi_volume_A3": 9.4}, "nearest_atom_to_that_site_now_A": 2.14, "Al_to_that_A": 2.52, "levels": {"r²SCAN": {"highest_filled": {"eV": 1.54, "share_near_the_defect": 0.62}, "lowest_empty": {"eV": 3.85, "share_near_the_defect": 0.0}}, "HSE06": {"highest_filled": {"eV": 1.65, "share_near_the_defect": 0.63}, "lowest_empty": {"eV": 4.91, "share_near_the_defect": 0.0}}}, "over_the_lowest_form_eV": {"r²SCAN": 0.0}}, {"form": "B", "Al": {"height_A": 0.32, "neighbours_A": {"O": [1.8, 1.89, 1.89, 1.97, 2.14, 2.17]}, "next_atom_beyond_those_A": 2.9, "Voronoi_volume_A3": 7.8, "from_the_nearest_Hf_site_A": 0.4, "Bader_charge_e": 2.6}, "emptiest_Hf_site_before_it_was_emptied": {"height_A": 2.25, "neighbours_A": {"O": [2.08, 2.09, 2.15, 2.15, 2.19, 2.2, 2.22]}, "next_atom_beyond_those_A": 3.29, "Voronoi_volume_A3": 9.4}, "nearest_atom_to_that_site_now_A": 2.22, "Al_to_that_A": 4.05, "levels": {"r²SCAN": {"highest_filled": {"eV": 1.48, "share_near_the_defect": 0.6}, "lowest_empty": {"eV": 3.87, "share_near_the_defect": 0.0}}, "HSE06": {"highest_filled": {"eV": 1.59, "share_near_the_defect": 0.6}, "lowest_empty": {"eV": 4.92, "share_near_the_defect": 0.0}}}, "over_the_lowest_form_eV": {"r²SCAN": 0.03}}, {"form": "C", "Al": {"height_A": 2.1, "neighbours_A": {"O": [1.8, 1.82, 1.92, 1.95, 1.98]}, "next_atom_beyond_those_A": 3.13, "Voronoi_volume_A3": 9.1, "from_the_nearest_Hf_site_A": 0.43, "Bader_charge_e": 2.58}, "emptiest_Hf_site_before_it_was_emptied": {"height_A": 0.28, "neighbours_A": {"O": [2.04, 2.05, 2.13, 2.14, 2.18, 2.24, 2.26]}, "next_atom_beyond_those_A": 3.36, "Voronoi_volume_A3": 9.2}, "nearest_atom_to_that_site_now_A": 2.14, "Al_to_that_A": 4.18, "host_atoms_well_off_their_sites": 1, "levels": {"r²SCAN": {"highest_filled": {"eV": 1.63, "share_near_the_defect": 0.72}, "lowest_empty": {"eV": 4.01, "share_near_the_defect": 0.0}}}, "over_the_lowest_form_eV": {"r²SCAN": 0.07}}, {"form": "D", "Al": {"height_A": 4.08, "neighbours_A": {"O": [1.76, 1.77, 1.94, 1.97, 2.09]}, "next_atom_beyond_those_A": 2.71, "Voronoi_volume_A3": 8.2, "from_the_nearest_Hf_site_A": 0.43, "Bader_charge_e": 2.59}, "emptiest_Hf_site_before_it_was_emptied": {"height_A": 1.68, "neighbours_A": {"O": [2.08, 2.08, 2.09, 2.11, 2.23, 2.25, 2.28]}, "next_atom_beyond_those_A": 3.29, "Voronoi_volume_A3": 9.6}, "nearest_atom_to_that_site_now_A": 2.19, "Al_to_that_A": 3.97, "levels": {"r²SCAN": {"highest_filled": {"eV": 1.98, "share_near_the_defect": 0.88}, "lowest_empty": {"eV": 3.89, "share_near_the_defect": 0.0}}}, "over_the_lowest_form_eV": {"r²SCAN": 0.95}}, {"form": "E", "Al": {"height_A": 0.72, "neighbours_A": {"O": [1.71, 1.77, 1.82, 1.83]}, "next_atom_beyond_those_A": 2.87, "Voronoi_volume_A3": 9.5, "from_the_nearest_Hf_site_A": 1.68, "Bader_charge_e": 2.57}, "emptiest_Hf_site_before_it_was_emptied": {"height_A": 0.28, "neighbours_A": {"O": [2.04, 2.05, 2.13, 2.14, 2.18, 2.24, 2.26]}, "next_atom_beyond_those_A": 3.36, "Voronoi_volume_A3": 9.2}, "nearest_atom_to_that_site_now_A": 1.83, "Al_to_that_A": 1.83, "host_atoms_well_off_their_sites": 1, "levels": {"r²SCAN": {"highest_filled": {"eV": 1.6, "share_near_the_defect": 0.32}, "lowest_empty": {"eV": 3.85, "share_near_the_defect": 0.0}}}, "over_the_lowest_form_eV": {"r²SCAN": 1.23}}, {"form": "F", "Al": {"height_A": 1.9, "neighbours_A": {"O": [1.82, 1.85, 1.88, 1.89, 2.18]}, "next_atom_beyond_those_A": 2.79, "Voronoi_volume_A3": 8.7, "from_the_nearest_Hf_site_A": 0.42, "Bader_charge_e": 2.58}, "emptiest_Hf_site_before_it_was_emptied": {"height_A": 0.28, "neighbours_A": {"O": [2.04, 2.05, 2.13, 2.14, 2.18, 2.24, 2.26]}, "next_atom_beyond_those_A": 3.36, "Voronoi_volume_A3": 9.2}, "nearest_atom_to_that_site_now_A": 1.91, "Al_to_that_A": 3.32, "levels": {"r²SCAN": {"highest_filled": {"eV": 1.76, "share_near_the_defect": 0.85}, "lowest_empty": {"eV": 4.0, "share_near_the_defect": 0.0}}}, "over_the_lowest_form_eV": {"r²SCAN": 1.24}}, {"form": "G", "Al": {"height_A": 2.01, "neighbours_A": {"O": [1.76, 1.9, 1.95, 1.95, 1.95]}, "next_atom_beyond_those_A": 2.91, "Voronoi_volume_A3": 8.9, "from_the_nearest_Hf_site_A": 0.52, "Bader_charge_e": 2.58}, "emptiest_Hf_site_before_it_was_emptied": {"height_A": 4.25, "neighbours_A": {"O": [2.05, 2.05, 2.13, 2.16, 2.17, 2.24, 2.26]}, "next_atom_beyond_those_A": 3.29, "Voronoi_volume_A3": 9.3}, "nearest_atom_to_that_site_now_A": 1.97, "Al_to_that_A": 3.4, "host_atoms_well_off_their_sites": 1, "levels": {"r²SCAN": {"highest_filled": {"eV": 1.35, "share_near_the_defect": 0.79}, "lowest_empty": {"eV": 3.79, "share_near_the_defect": 0.0}}}, "over_the_lowest_form_eV": {"r²SCAN": 1.29}}, {"form": "H", "Al": {"height_A": 0.23, "neighbours_A": {"O": [1.78, 1.83, 1.83, 1.84]}, "next_atom_beyond_those_A": 2.47, "Voronoi_volume_A3": 8.7, "from_the_nearest_Hf_site_A": 0.6, "Bader_charge_e": 2.58}, "emptiest_Hf_site_before_it_was_emptied": {"height_A": 0.28, "neighbours_A": {"O": [2.04, 2.05, 2.13, 2.14, 2.18, 2.24, 2.26]}, "next_atom_beyond_those_A": 3.36, "Voronoi_volume_A3": 9.2}, "nearest_atom_to_that_site_now_A": 1.91, "Al_to_that_A": 3.21, "levels": {"r²SCAN": {"highest_filled": {"eV": 1.89, "share_near_the_defect": 0.55}, "lowest_empty": {"eV": 4.01, "share_near_the_defect": 0.0}}}, "over_the_lowest_form_eV": {"r²SCAN": 1.3}}, {"form": "I", "Al": {"height_A": 0.17, "neighbours_A": {"O": [1.77, 1.84, 1.84, 1.85, 2.02]}, "next_atom_beyond_those_A": 2.78, "Voronoi_volume_A3": 8.3, "from_the_nearest_Hf_site_A": 0.43, "Bader_charge_e": 2.59}, "emptiest_Hf_site_before_it_was_emptied": {"height_A": 1.68, "neighbours_A": {"O": [2.08, 2.08, 2.09, 2.11, 2.23, 2.25, 2.28]}, "next_atom_beyond_those_A": 3.29, "Voronoi_volume_A3": 9.6}, "nearest_atom_to_that_site_now_A": 2.22, "Al_to_that_A": 3.34, "host_atoms_well_off_their_sites": 1, "levels": {"r²SCAN": {"highest_filled": {"eV": 1.99, "share_near_the_defect": 0.84}, "lowest_empty": {"eV": 4.0, "share_near_the_defect": 0.0}}}, "over_the_lowest_form_eV": {"r²SCAN": 1.32}}, {"form": "J", "Al": {"height_A": 2.61, "neighbours_A": {"O": [1.66, 1.81, 1.85, 1.93, 1.99]}, "next_atom_beyond_those_A": 2.67, "Voronoi_volume_A3": 8.4, "from_the_nearest_Hf_site_A": 1.96, "Bader_charge_e": 2.58}, "emptiest_Hf_site_before_it_was_emptied": {"height_A": 4.25, "neighbours_A": {"O": [2.05, 2.05, 2.13, 2.16, 2.17, 2.24, 2.26]}, "next_atom_beyond_those_A": 3.29, "Voronoi_volume_A3": 9.3}, "nearest_atom_to_that_site_now_A": 2.04, "Al_to_that_A": 2.28, "levels": {"r²SCAN": {"highest_filled": {"eV": 1.78, "share_near_the_defect": 0.63}, "lowest_empty": {"eV": 3.78, "share_near_the_defect": 0.0}}}, "over_the_lowest_form_eV": {"r²SCAN": 1.5}}], "main_hops": [{"hop": 1, "between_forms": ["E", "F"], "atoms_that_move_A": [["Al", 1.8], ["O", 1.12], ["O", 0.93], ["O", 0.85]], "Al_at_the_top": {"height_A": 1.33, "neighbours_A": {"O": [1.72, 1.75, 1.83]}, "next_atom_beyond_those_A": 2.52, "Voronoi_volume_A3": 9.9, "Bader_charge_e": 2.56}, "levels": {"r²SCAN": {"highest_filled": {"eV": 1.69, "share_near_the_defect": 0.78}, "lowest_empty": {"eV": 3.85, "share_near_the_defect": 0.0}}}, "top_over_its_two_ends_eV": {"r²SCAN": [0.79, 0.78]}, "top_over_the_lowest_form_eV": {"r²SCAN": 2.02}}, {"hop": 2, "between_forms": ["J", "D"], "atoms_that_move_A": [["Al", 2.2]], "Al_at_the_top": {"height_A": 3.34, "neighbours_A": {"O": [1.62, 1.69, 1.78]}, "next_atom_beyond_those_A": 2.46, "Voronoi_volume_A3": 10.2, "Bader_charge_e": 2.56}, "levels": {"r²SCAN": {"highest_filled": {"eV": 1.76, "share_near_the_defect": 0.69}, "lowest_empty": {"eV": 3.82, "share_near_the_defect": 0.0}}}, "top_over_its_two_ends_eV": {"r²SCAN": [0.9, 1.45]}, "top_over_the_lowest_form_eV": {"r²SCAN": 2.4}}, {"hop": 3, "between_forms": ["A", "G"], "atoms_that_move_A": [["Hf", 3.41], ["O", 0.92]], "Hf_at_the_top": {"height_A": 2.6, "neighbours_A": {"O": [1.84, 1.98, 2.16, 2.26, 2.3]}, "next_atom_beyond_those_A": 2.68, "Voronoi_volume_A3": 11.3, "Bader_charge_e": 2.57}, "levels": {"r²SCAN": {"highest_filled": {"eV": 1.24, "share_near_the_defect": 0.78}, "lowest_empty": {"eV": 3.78, "share_near_the_defect": 0.0}}, "HSE06": {"highest_filled": {"eV": 1.35, "share_near_the_defect": 0.8}, "lowest_empty": {"eV": 4.84, "share_near_the_defect": 0.0}}}, "top_over_its_two_ends_eV": {"r²SCAN": [3.68, 2.39]}, "top_over_the_lowest_form_eV": {"r²SCAN": 3.68}}, {"hop": 4, "between_forms": ["I", "H"], "atoms_that_move_A": [["Hf", 3.37], ["O", 0.99], ["O", 0.93], ["Al", 0.82]], "Al_at_the_top": {"height_A": 0.21, "neighbours_A": {"O": [1.76, 1.79, 1.86, 1.89]}, "next_atom_beyond_those_A": 2.26, "Voronoi_volume_A3": 8.2, "Bader_charge_e": 2.59}, "levels": {"r²SCAN": {"highest_filled": {"eV": 1.81, "share_near_the_defect": 0.95}, "lowest_empty": {"eV": 3.9, "share_near_the_defect": 0.0}}, "HSE06": {"highest_filled": {"eV": 1.96, "share_near_the_defect": 0.95}, "lowest_empty": {"eV": 4.96, "share_near_the_defect": 0.0}}}, "top_over_its_two_ends_eV": {"r²SCAN": [2.84, 2.86]}, "top_over_the_lowest_form_eV": {"r²SCAN": 4.16}}], "lowest_route_along_[010]": {"hops_in_a_repeat": 8, "repeat_A": {"[010]": 5.18, "[-10-1]": 0.0}, "highest_hop": 3, "migration_barrier_eV": {"r²SCAN": 3.68, "HSE06": 3.75, "DD-PBE0": 3.73, "PBEsol": 3.47}}, "lowest_route_along_[-10-1]": {"highest_hop": 4, "migration_barrier_eV": {"r²SCAN": 4.16, "HSE06": 4.19, "DD-PBE0": 4.16, "PBEsol": 4.08}}}], "result": {"in the perfect crystal": {"migration_barrier_eV": {"r²SCAN": 2.13, "HSE06": 2.24, "DD-PBE0": 2.21, "PBEsol": 2.1}}, "along [010]": {"migration_barrier_eV": {"r²SCAN": 3.68, "HSE06": 3.75, "DD-PBE0": 3.73, "PBEsol": 3.47}}, "along [-10-1]": {"migration_barrier_eV": {"r²SCAN": 4.16, "HSE06": 4.19, "DD-PBE0": 4.16, "PBEsol": 4.08}}, "easiest_direction_less_the_perfect_crystal_eV": {"r²SCAN": 1.55, "HSE06": 1.52, "DD-PBE0": 1.51, "PBEsol": 1.36}, "agreement": "The methods agree on the sign. In r²SCAN, HSE06, DD-PBE0 and PBEsol the migration barrier is higher along the boundary. They span 0.19 eV, or 12% of the largest. A charged cell gives no segregation energy, so this doesn't say whether the boundary carries more or less than the crystal. A barrier can be higher only because the defect is bound.", "log10_rates": {"about": "The common logarithm of (kT/h) exp(−E/kT), per second, with that migration barrier as E. The prefactor is assumed, and entropies and correlation are left out, so it may be off by a few powers of ten. It's for a defect that is already there.", "at_400_C": {"easiest direction": {"r²SCAN": -14.4, "HSE06": -14.9, "DD-PBE0": -14.8, "PBEsol": -12.8, "spread": 2.1}, "perfect crystal": {"r²SCAN": -2.8, "HSE06": -3.6, "DD-PBE0": -3.4, "PBEsol": -2.6, "spread": 1.0}}, "at_1000_C": {"easiest direction": {"r²SCAN": -1.1, "HSE06": -1.4, "DD-PBE0": -1.3, "PBEsol": -0.3, "spread": 1.1}, "perfect crystal": {"r²SCAN": 5.0, "HSE06": 4.6, "DD-PBE0": 4.7, "PBEsol": 5.1, "spread": 0.5}}}}, "structures": {"of": "Al in place of Hf, with one Hf vacancy, at the boundary, relaxed in r²SCAN", "cell_A": [[5.1817, 6.7285, 0.0], [-5.1817, 6.7285, 0.0], [-0.0167, 0.0, 31.8787]], "boundary_at_z_A": 15.94, "symbols": "O O O O O O O O O O O O O O O O Hf Hf Hf Hf Hf Hf Hf Hf O O O O O O O O O O O O O O O O O O O O O O O O O O O O O O O O O O O O O O O O O O O O O O O O O O O O O O O O O O O O O O O O O O O O O O O O O O O O O O O O O O O O O O O O O O O O O O O O O O O O O O O O O O O O O O O O Hf Hf Hf Hf Hf Hf Hf Hf Hf Hf Hf Hf Hf Hf Hf Hf Hf Hf Hf Hf Hf Hf Hf Hf Hf Hf Hf Hf Hf Hf Hf Hf Hf Hf Hf Hf Hf Hf Hf Hf Hf Hf Hf Hf Hf Hf Hf Hf Hf Hf Hf Hf Hf Hf Al", "lowest_form_A": [[1.34, 3.4, 0.32], [1.04, 0.57, 0.55], [3.63, 2.12, 1.24], [3.86, 5.07, 1.89], [1.31, 1.71, 29.99], [1.54, 5.49, 30.64], [4.13, 3.94, 31.33], [3.83, 0.04, 31.56], [1.34, 10.13, 0.32], [1.04, 7.3, 0.55], [3.63, 8.85, 1.24], [3.86, 11.8, 1.89], [1.31, 8.43, 29.99], [1.54, 12.22, 30.64], [4.13, 10.67, 31.33], [3.83, 6.77, 31.56], [0.21, 5.35, 0.28], [2.77, 0.28, 1.68], [2.4, 3.64, 30.2], [4.97, 1.99, 31.6], [0.21, 12.08, 0.28], [2.77, 7.01, 1.68], [2.4, 10.37, 30.2], [4.97, 8.72, 31.6], [1.34, 5.33, 2.06], [1.71, 1.62, 2.82], [4.28, 0.45, 3.14], [3.93, 3.27, 3.82], [1.27, 3.73, 4.07], [0.97, 6.56, 4.78], [3.5, 5.42, 5.08], [3.91, 1.49, 5.81], [1.4, 1.97, 6.05], [1.74, 4.8, 6.8], [4.38, 3.67, 7.0], [3.95, 6.49, 7.78], [1.27, 0.21, 8.03], [0.97, 3.04, 8.79], [3.47, 1.88, 8.96], [3.93, 4.78, 9.72], [1.44, 5.2, 10.06], [1.78, 1.29, 10.76], [4.37, 0.1, 11.08], [4.22, 2.87, 11.4], [1.23, 3.37, 11.99], [1.14, 6.24, 12.8], [3.56, 5.0, 12.79], [3.94, 1.19, 13.73], [1.18, 1.34, 14.2], [1.48, 4.9, 15.04], [3.97, 6.11, 15.17], [3.82, 3.29, 15.86], [0.79, 6.82, 16.87], [0.86, 2.78, 16.56], [3.39, 1.23, 17.2], [3.7, 5.09, 17.87], [1.2, 4.68, 18.19], [1.64, 1.76, 18.94], [4.16, 2.94, 19.14], [3.86, 0.1, 19.88], [1.18, 6.35, 20.16], [0.75, 3.56, 20.94], [3.38, 4.68, 21.12], [3.73, 1.85, 21.88], [1.23, 1.36, 22.12], [1.68, 5.31, 22.9], [4.23, 6.42, 23.09], [3.88, 3.6, 23.85], [1.21, 3.12, 24.09], [0.79, 0.33, 24.87], [3.42, 1.44, 25.07], [3.78, 5.35, 25.83], [1.27, 4.88, 26.06], [1.66, 2.06, 26.8], [4.21, 3.2, 27.07], [3.88, 0.38, 27.8], [1.23, 6.64, 28.06], [0.89, 3.81, 28.73], [3.46, 4.99, 29.04], [3.84, 1.97, 29.8], [1.34, 12.06, 2.06], [1.71, 8.35, 2.82], [4.28, 7.18, 3.14], [3.94, 10.0, 3.81], [1.27, 10.46, 4.07], [0.97, 13.28, 4.79], [3.51, 12.14, 5.08], [3.92, 8.23, 5.81], [1.4, 8.7, 6.05], [1.74, 11.52, 6.78], [4.38, 10.4, 7.03], [3.96, 13.16, 7.8], [1.28, 6.95, 8.05], [0.94, 9.76, 8.77], [3.49, 8.66, 8.99], [3.97, 11.44, 9.8], [1.46, 11.89, 9.96], [1.74, 8.03, 10.77], [4.39, 6.94, 11.0], [3.93, 9.7, 11.73], [1.37, 10.2, 12.09], [1.13, 12.97, 12.52], [3.61, 11.75, 13.11], [3.91, 8.32, 13.78], [1.18, 8.61, 14.13], [1.52, 11.47, 14.78], [3.92, 12.89, 15.51], [3.7, 10.07, 15.72], [0.88, 13.44, 16.67], [0.98, 9.54, 16.54], [3.41, 7.93, 17.19], [3.68, 11.76, 17.96], [1.18, 11.42, 18.15], [1.68, 8.53, 18.99], [4.19, 9.65, 19.17], [3.87, 6.82, 19.89], [1.19, 13.06, 20.14], [0.74, 10.3, 20.92], [3.38, 11.4, 21.14], [3.72, 8.58, 21.89], [1.22, 8.1, 22.11], [1.67, 12.04, 22.9], [4.23, 13.15, 23.08], [3.88, 10.33, 23.85], [1.21, 9.85, 24.09], [0.79, 7.06, 24.87], [3.42, 8.17, 25.07], [3.78, 12.08, 25.83], [1.27, 11.61, 26.06], [1.66, 8.79, 26.79], [4.21, 9.93, 27.07], [3.88, 7.1, 27.8], [1.23, 13.37, 28.06], [0.89, 10.54, 28.73], [3.46, 11.72, 29.04], [3.84, 8.7, 29.8], [2.45, 3.5, 2.3], [4.98, 5.28, 3.75], [0.23, 1.75, 4.28], [2.84, 3.5, 5.74], [2.44, 0.01, 6.3], [5.01, 1.75, 7.73], [0.28, 4.96, 8.31], [2.88, 6.74, 9.74], [2.5, 3.2, 10.38], [5.04, 4.92, 11.62], [0.29, 1.48, 12.3], [4.86, 1.43, 15.63], [0.06, 4.82, 16.29], [2.62, 3.11, 17.52], [2.25, 6.62, 18.19], [4.86, 4.86, 19.61], [0.12, 1.63, 20.19], [2.7, 6.62, 21.62], [2.29, 3.38, 22.19], [4.9, 1.63, 23.62], [0.15, 5.13, 24.17], [2.74, 3.38, 25.62], [2.32, 0.14, 26.17], [4.94, 5.12, 27.62], [0.18, 1.91, 28.15], [2.72, 0.13, 29.62], [2.45, 10.22, 2.3], [4.98, 12.01, 3.75], [0.23, 8.48, 4.29], [2.86, 10.23, 5.74], [2.43, 6.74, 6.3], [5.03, 8.49, 7.74], [0.26, 11.71, 8.26], [2.9, 13.44, 9.74], [2.48, 9.95, 10.28], [5.11, 11.67, 11.75], [0.25, 8.21, 12.31], [2.7, 9.96, 13.74], [2.48, 13.21, 14.08], [4.82, 8.09, 15.63], [0.05, 11.5, 16.18], [2.64, 9.83, 17.61], [2.26, 13.35, 18.16], [4.87, 11.58, 19.66], [0.1, 8.38, 20.18], [2.7, 13.34, 21.62], [2.27, 10.1, 22.18], [4.9, 8.36, 23.62], [0.15, 11.86, 24.18], [2.74, 10.11, 25.62], [2.32, 6.87, 26.17], [4.94, 11.85, 27.62], [0.18, 8.64, 28.15], [2.72, 6.86, 29.62], [2.56, 5.73, 13.98]], "top_of_the_easiest_route_A": [[1.34, 3.4, 0.32], [1.04, 0.57, 0.55], [3.63, 2.12, 1.24], [3.86, 5.07, 1.89], [1.31, 1.71, 29.99], [1.54, 5.49, 30.64], [4.13, 3.94, 31.33], [3.83, 0.04, 31.56], [1.34, 10.13, 0.32], [1.04, 7.3, 0.55], [3.63, 8.85, 1.24], [3.86, 11.8, 1.89], [1.31, 8.43, 29.99], [1.54, 12.22, 30.64], [4.13, 10.67, 31.33], [3.83, 6.77, 31.56], [0.21, 5.35, 0.28], [2.77, 0.28, 1.68], [2.4, 3.64, 30.2], [4.97, 1.99, 31.6], [0.21, 12.08, 0.28], [2.77, 7.01, 1.68], [2.4, 10.37, 30.2], [4.97, 8.72, 31.6], [1.34, 5.33, 2.05], [1.68, 1.62, 2.8], [4.24, 0.45, 3.15], [3.89, 3.27, 3.84], [1.24, 3.73, 4.07], [0.98, 6.57, 4.75], [3.52, 5.42, 5.12], [3.88, 1.45, 5.83], [1.37, 1.96, 6.05], [1.64, 4.85, 6.73], [4.29, 3.6, 7.05], [3.92, 6.5, 7.8], [1.22, 0.18, 8.03], [1.07, 3.15, 8.61], [3.48, 1.82, 9.14], [3.77, 4.69, 9.57], [1.36, 5.2, 10.12], [1.31, 1.46, 10.36], [4.34, -0.0, 11.11], [3.89, 2.72, 11.66], [1.17, 3.28, 12.01], [1.08, 6.14, 12.77], [3.51, 5.23, 13.01], [3.97, 1.44, 13.82], [1.08, 1.13, 14.14], [1.63, 5.33, 15.18], [4.1, 6.18, 15.36], [3.99, 3.4, 15.55], [0.72, 6.87, 17.11], [1.01, 2.88, 16.38], [3.43, 1.33, 17.14], [3.78, 5.08, 17.86], [1.28, 4.67, 18.19], [1.71, 1.86, 18.9], [4.26, 2.96, 19.11], [3.92, 0.14, 19.87], [1.25, 6.38, 20.15], [0.8, 3.59, 20.94], [3.42, 4.7, 21.1], [3.79, 1.88, 21.86], [1.29, 1.4, 22.11], [1.73, 5.34, 22.9], [4.29, 6.44, 23.06], [3.92, 3.62, 23.84], [1.24, 3.15, 24.08], [0.83, 0.34, 24.86], [3.44, 1.45, 25.05], [3.82, 5.37, 25.81], [1.31, 4.9, 26.05], [1.69, 2.08, 26.79], [4.24, 3.2, 27.06], [3.9, 0.38, 27.79], [1.24, 6.65, 28.05], [0.9, 3.82, 28.72], [3.47, 5.0, 29.03], [3.84, 1.97, 29.78], [1.34, 12.06, 2.05], [1.68, 8.35, 2.8], [4.25, 7.17, 3.15], [3.9, 9.98, 3.82], [1.24, 10.45, 4.07], [0.97, 13.29, 4.76], [3.5, 12.12, 5.11], [3.92, 8.24, 5.84], [1.38, 8.68, 6.06], [1.64, 11.49, 6.75], [4.29, 10.41, 7.09], [3.87, 13.14, 7.84], [1.23, 6.93, 8.06], [0.89, 9.69, 8.77], [3.48, 8.65, 9.04], [4.0, 11.27, 9.86], [1.49, 11.79, 9.89], [1.69, 8.01, 10.74], [4.26, 6.94, 11.08], [3.76, 9.65, 11.84], [1.11, 9.99, 12.37], [1.9, 13.34, 12.09], [3.69, 11.63, 13.26], [3.76, 8.07, 13.8], [1.34, 8.21, 14.27], [1.32, 11.51, 14.56], [4.03, 12.95, 15.45], [3.75, 10.06, 15.69], [1.0, 13.51, 16.72], [1.04, 9.62, 16.56], [3.46, 7.96, 17.21], [3.76, 11.81, 17.92], [1.29, 11.48, 18.19], [1.79, 8.58, 19.04], [4.28, 9.69, 19.14], [3.94, 6.84, 19.87], [1.26, 13.14, 20.12], [0.79, 10.34, 20.94], [3.42, 11.43, 21.1], [3.79, 8.6, 21.86], [1.28, 8.13, 22.11], [1.73, 12.06, 22.89], [4.29, 13.16, 23.06], [3.92, 10.35, 23.84], [1.25, 9.88, 24.08], [0.83, 7.07, 24.86], [3.44, 8.18, 25.05], [3.82, 12.1, 25.81], [1.31, 11.63, 26.05], [1.69, 8.81, 26.78], [4.24, 9.93, 27.06], [3.9, 7.11, 27.79], [1.24, 13.38, 28.05], [0.9, 10.55, 28.72], [3.47, 11.72, 29.03], [3.84, 8.7, 29.78], [2.44, 3.49, 2.33], [4.96, 5.28, 3.77], [0.22, 1.74, 4.3], [2.79, 3.51, 5.77], [2.39, -0.03, 6.34], [4.91, 1.68, 7.77], [0.21, 5.0, 8.32], [2.92, 6.64, 9.74], [2.44, 3.27, 10.28], [4.4, 3.65, 13.34], [0.29, 1.33, 12.15], [4.99, 1.4, 15.7], [0.14, 4.87, 16.26], [2.67, 3.17, 17.47], [2.32, 6.64, 18.22], [4.93, 4.88, 19.64], [0.2, 1.67, 20.19], [2.76, 6.64, 21.63], [2.35, 3.4, 22.19], [4.95, 1.65, 23.62], [0.2, 5.15, 24.18], [2.78, 3.4, 25.62], [2.36, 0.16, 26.18], [4.95, 5.13, 27.62], [0.2, 1.91, 28.15], [2.74, 0.13, 29.65], [2.44, 10.22, 2.33], [4.96, 12.01, 3.76], [0.21, 8.47, 4.31], [2.82, 10.22, 5.76], [2.4, 6.75, 6.32], [5.03, 8.51, 7.78], [0.2, 11.65, 8.31], [2.62, 13.48, 10.01], [2.38, 9.91, 10.23], [5.03, 11.5, 11.71], [0.34, 7.9, 12.2], [2.72, 9.85, 13.69], [2.59, 13.23, 13.96], [4.87, 8.09, 15.61], [0.17, 11.61, 16.27], [2.73, 9.86, 17.63], [2.36, 13.41, 18.2], [4.94, 11.61, 19.65], [0.18, 8.41, 20.18], [2.77, 13.37, 21.63], [2.34, 10.13, 22.18], [4.95, 8.38, 23.62], [0.2, 11.88, 24.18], [2.78, 10.12, 25.62], [2.36, 6.88, 26.18], [4.95, 11.86, 27.62], [0.2, 8.64, 28.15], [2.74, 6.86, 29.65], [2.58, 6.33, 14.05]]}, "run_times": ["search for forms and paths on the learned potential PET-MAD, 3 runs (191 to 239 atoms): 2 to 9,035 s each on 16 vCPUs (AMD EPYC, AMD EPYC 9755, Intel Xeon).", "r²SCAN relaxations of forms, paths and saddles in the DFT code, 78 runs (191 to 239 atoms): 9 to 428 s each on one H100.", "search for forms and paths on the learned potential PET-MAD, 29 runs (191 to 239 atoms): 2 to 17,161 s each on 8 vCPUs (AMD EPYC, AMD EPYC 9755, Intel Xeon).", "r²SCAN single point, with a search for lower electronic states, in the DFT code, 24 runs (191 to 240 atoms): 26 to 49 s each on one H100.", "HSE06 stresses of the perfect crystal, for its lattice, in the DFT code (12 atoms): 42 s on 16 vCPUs (AMD EPYC).", "HSE06 single point, with a search for lower electronic states, in the DFT code, 6 runs (191 to 239 atoms): 78 to 108 s each on one H100.", "r²SCAN electronic permittivity of the perfect crystal (12 atoms): 29 s on 16 vCPUs (AMD EPYC).", "DD-PBE0 stresses of the perfect crystal, for its lattice, in the DFT code (12 atoms): 34 s on 16 vCPUs (AMD EPYC).", "DD-PBE0 single point, with a search for lower electronic states, in the DFT code, 6 runs (191 to 239 atoms): 90 to 100 s each on one H100.", "PBEsol stresses of the perfect crystal, for its lattice, in the DFT code (12 atoms): 10 s on 16 vCPUs (AMD EPYC).", "PBEsol single point, with a search for lower electronic states, in the DFT code, 7 runs (191 to 239 atoms): 16 to 25 s each on one H100.", "HSE06 single point, with a search for lower electronic states, in the DFT code, 2 runs (192 to 240 atoms): 72 to 86 s each on one H200.", "DD-PBE0 single point, with a search for lower electronic states, in the DFT code, 2 runs (192 to 240 atoms): 82 to 99 s each on one H200.", "r²SCAN band edges of the perfect crystal (12 atoms): 5 s on 16 vCPUs (AMD EPYC).", "HSE06 band edges of the perfect crystal (12 atoms): 14 s on 16 vCPUs (AMD EPYC).", "DD-PBE0 band edges of the perfect crystal (12 atoms): 16 s on 16 vCPUs (AMD EPYC).", "PBEsol band edges of the perfect crystal (12 atoms): 4 s on 16 vCPUs (AMD EPYC).", "r²SCAN relaxations of forms, paths and saddles in the DFT code, 42 runs (239 atoms): 134 to 3,706 s each on 16 vCPUs (AMD EPYC 9755, Intel Xeon 6975P-C, Intel Xeon Platinum 8488C).", "PBEsol single point, with a search for lower electronic states, in the DFT code (240 atoms): 21 s on one H200."]}